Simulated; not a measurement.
{"formula": "Pd4SnTe", "space_group": "Cmcm", "property": "relaxed structure and formation energy", "method": {"name": "r²SCAN", "program": "dft", "known_error": "On alloys and other crystals with few anions or none in our tests, it missed measured formation enthalpies by 0.05 eV per atom and volumes by 1.5% on average. Its competing phases and elements may have used any of our builds. Put on one zero, their energies agreed within 0.13 meV per atom in nine of ten, but about one magnetic run in fifty ended in another state."}, "notes": ["A learned potential took the relaxation's first steps, and DFT finished it. No distortion of lower symmetry was looked for, except any that an order of spins or orbitals brings, so the crystal may be unstable against one.", "The values with spin–orbit coupling rest on a further run, with no atom moved. All the others leave it out.", "The hull is built from a list of measured and predicted phases of these elements, in the same method. Most of those were relaxed by a learned potential and then loosely by DFT, which in a few left the potential's cell as it was.", "In our tests the cohesive energies of 22 transition metals missed by 0.4 eV per atom on average, and a compound carries its elements' errors in proportion.", "The states at the Fermi level are averaged over about 0.1 eV.", "A label such as Pd1 counts that element's sites, in the structure's order.", "The formation energy is relative to fcc Pd (ferromagnetic in r²SCAN, unlike the real metal; the moments lower that metal by about 10 meV per Pd atom), grey Sn and trigonal Te.", "Our list of phases has no other structure of this formula, so none was compared."], "values": {"formation_energy_eV_per_atom": -0.365, "energy_above_hull_meV_per_atom": 100, "cohesive_energy_eV_per_atom": 4.02, "band_gap_eV": 0.0, "states_at_fermi_level_per_eV_per_atom": 0.31, "unenhanced_sommerfeld_coefficient_mJ_per_K2_per_mol_of_atoms": 0.74, "density_g_per_cm3": 10.4, "volume_Å3_per_atom": 17.88, "magnetic_order": "none", "formation_energy_with_spin_orbit_eV_per_atom": -0.356, "band_gap_with_spin_orbit_eV": 0.0, "states_at_fermi_level_with_spin_orbit_per_eV_per_atom": 0.32, "dimensions_of_bonding": 3, "is_polar": false, "nearest_neighbours_Å": {"Pd–Te": 2.73, "Pd–Sn": 2.74}, "neighbours": {"Pd1": "4 Sn at 2.74 Å and 6 Pd (2 at 2.88 and 4 at 2.90 Å)", "Pd2": "2 Te at 2.76 Å, 2 Sn at 2.78 Å and 8 Pd (2 at 2.88, 4 at 2.98 and 2 at 3.34 Å)", "Pd3": "3 Te (2 at 2.73 and 1 at 3.02 Å), 2 Sn at 2.77 and 2.78 Å and 6 Pd (5 at 2.89 to 2.98 and 1 at 3.34 Å)", "Sn": "10 Pd (4 at 2.74, 2 at 2.77 and 4 at 2.78 Å)", "Te": "8 Pd (4 at 2.73, 2 at 2.76 and 2 at 3.02 Å)"}, "shortest_distances_of_other_pairs_Å": {"Sn–Sn": 3.69}, "lowest_mixture_of_other_formulas": [{"formula": "Pd5SnTe2", "space_group": "I4/mmm", "share_of_atoms": 0.667, "formation_energy_eV_per_atom": -0.447, "structure_is_from": "Alexandria"}, {"formula": "Pd3Sn", "space_group": "Pm-3m", "share_of_atoms": 0.333, "formation_energy_eV_per_atom": -0.5, "structure_is_from": "the Materials Project"}], "energy_above_that_mixture_meV_per_atom": 100}, "structure": {"cell": {"a": 4.048, "b": 14.595, "c": 7.262}, "sites": [["Pd", "4a", 0, 0, 0], ["Pd", "4c", 0, 0.1535, 0.25], ["Pd", "8f", 0, 0.3601, 0.0508], ["Sn", "4c", 0, 0.5229, 0.25], ["Te", "4c", 0, 0.7826, 0.25]], "relaxed_in": "r²SCAN", "before_relaxation": {"source": "a calculated one from the Alexandria database", "space_group": "Cmcm", "cell": {"a": 4.177, "b": 14.324, "c": 7.265}, "sites": [["Pd", "4a", 0, 0, 0], ["Pd", "4c", 0, 0.1581, 0.25], ["Pd", "8f", 0, 0.3545, 0.0474], ["Sn", "4c", 0, 0.5231, 0.25], ["Te", "4c", 0, 0.7851, 0.25]]}}, "notes_on_the_results": {"notes": ["Through its 2 Te, Pd2 shares edges with 2 Pd, and corners with 10 Pd (Pd–Te–Pd 62 to 146°). Through its 3 Te, Pd3 shares edges with 4 Pd, and corners with 13 Pd (Pd–Te–Pd 62 to 146°). That count leaves out Sn.", "No lower state came from starting with parallel spins."]}, "run_times": {"relaxation_and_ground_state": ["The learned potential PET-MAD, first guess at the structure, which DFT may not use (12 atoms): 21 s on 4 vCPUs (Intel Xeon).", "r²SCAN single point, 4 runs (12 atoms): from 21 s (160 k-points, light settings) to 39 s (160 k-points, spin-polarised, light settings) on 4 vCPUs (Intel Xeon), summing to 1.9 min.", "r²SCAN single point (12 atoms, 480 k-points): 9 s on 16 vCPUs (AMD EPYC).", "r²SCAN relaxation, 2 runs (12 atoms): 16 s (192 k-points, 5 steps) and 43 s (480 k-points, 4 steps) on 16 vCPUs (Intel Xeon).", "r²SCAN single point with band energies (12 atoms, 240 k-points, bands at 208 k-points): 27 s on 16 vCPUs (Intel Xeon).", "r²SCAN single point with density of states (12 atoms, 80 k-points, 640-point k-mesh for the density of states): 14 s on 16 vCPUs (Intel Xeon).", "r²SCAN+SOC single point with density of states (12 atoms, 80 k-points, 640-point k-mesh for the density of states): 59 s on 16 vCPUs (Intel Xeon).", "Together these used 54 vCPU-minutes."]}}